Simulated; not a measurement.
{"formula": "AgS2", "space_group": "P2/c", "property": "optical response and colour of a metal", "method": {"name": "r²SCAN", "program": "dft", "known_error": "In our tests on 21 metals, its reflectance near 633 nm missed the measured one by 4 percentage points in the median, but by 19 to 28 in copper, TiN and AuAl₂, and in an earlier test by 38 in VN."}, "notes": ["The spectrum is that of independent particles, without local fields or spin–orbit coupling. The free electrons' damping isn't calculated, but taken as 0.1 eV. The transitions between bands are smeared by 0.1 eV, and their lifetimes, which would smooth peaks and dips, are left out.", "A reflectance is a flat surface's at normal incidence, and the colour is that of its mirror reflection in daylight. They and ε are means over polarisations. The film is free-standing and has that mean ε, and the sunlight is AM1.5G. The sphere is far smaller than the wavelength, and a value for a range is a mean over photon energy. The dip is the lowest clear local minimum from 390 to 750 nm, and its place is only rough.", "r²SCAN puts the filled d bands of Ag too high, so any transitions from them begin too low, in a true metal by some tenths of an eV.", "The remaining notes are on the crystal's structure and ground state.", "r²SCAN puts Cu's and Ag's filled d levels too high, so such a compound's gap is typically 0.6 to 1.1 eV too narrow, and can close."], "caution": "Some of these results are doubtful; see the notes after them.", "values": {"unscreened_plasma_energy_of_free_electrons_eV": null, "polarisation_of_plasmon_and_onset": "none, as they are those of the mean ε", "lowest_plasmon_eV": null, "interband_onset_eV": null, "reflectance_percent": {"450 nm": 19, "550 nm": 16, "633 nm": 41, "650 nm": 43}, "permittivity_at_633_nm": {"ε1": -1.7, "ε2": 3.3}, "dip_in_reflectance": {"wavelength_nm": 520, "reflectance_percent": 10}, "interband_ε2": {"0.5 eV": 36, "0.75 eV": 33, "1 eV": 22, "1.25 eV": 16, "1.5 eV": 12, "2 eV": 2.8, "3 eV": 3.4, "5 eV": 4.3}, "plasmonic_quality_−ε1/ε2_at_633_nm": 0.51, "colour_CIELAB": {"L*": 54, "a*": 30, "b*": 8, "C*": 31}, "sunlight_absorbed_by_an_opaque_piece_percent": 60, "daylight_through_a_10_nm_film_percent": 81, "width_of_hyperbolic_range_eV": 0.3, "absorption_of_a_small_sphere_in_water_um2_per_um3": {"400 to 700 nm": 17, "700 to 1350 nm": 11}, "mean_interband_ε2_from_800_to_2500_nm": 23}, "structure": {"cell": {"a": 8.118, "b": 4.154, "c": 8.753, "beta": 121.64}, "sites": [["Ag", "2a", 0, 0, 0], ["Ag", "2f", 0.5, 0.4947, 0.25], ["S", "4g", 0.2095, 0.3507, 0.4524], ["S", "4g", 0.284, 0.0882, 0.3006]], "relaxed_in": "r²SCAN", "starting_structure": "a calculated one from the Alexandria database"}, "ground_state": {"method": "r²SCAN", "program": "dft", "energy_above_hull_meV_per_atom": 72, "magnetic_order": "none"}, "notes_on_the_results": {"notes": ["In this method it is a semimetal, whose few free carriers depend on how the Fermi level is smeared. Their plasma energy comes out about 1.2 eV (1.4 at 26° from a, 1.2 at 57° from c and 0.7 along b), which is too rough to count as a value, and the plasmon gets none either.", "Up to 8 eV, the mean ε₂ of the transitions between bands has local peaks of 37 at 0.6 eV, 6.6 at 3.5 eV and 6.3 at 5.8 eV. It is already over 1 at 0.3 eV, the lowest energy that is looked at, so no onset is given.", "At 633 nm, by axis, ε is −7.2 + 5.5i at 13° from c, −1.6 + 2.4i at 19° from a and 3.7 + 2.0i along b. Depending on the polarisation, the reflectance runs from 13 to 67%, a contrast of 54 points.", "Between 0.5 and 5 eV, a small sphere of it in water absorbs with its most prominent peak at 2.12 eV, where its cross-section for each volume is 43 μm² per μm³ and ε is −3.1 + 2.3i for the polarisation that absorbs most. The sphere's plasmon needs ε₁ near −3.5 and a small ε₂.", "From 1.87 eV to 2.17 eV the crystal is hyperbolic: ε₁ is negative for one polarisation and positive for another, and in both larger in size than ε₂. The loss matters least at 2.04 eV, where ε is −5.3 + 3.4i at 15° from c and 4.1 + 1.9i along b. Its lower end is set by the negative ε₁, and just beyond it ε is −8.6 + 8.9i at 12° from c. Its upper end is set by the negative ε₁, and just beyond it ε is −1.9 + 2.0i nearly perpendicular to the ab plane.", "The remaining notes are on the crystal's structure and ground state.", "The crystal lies 72 meV per atom above another structure of this formula, one built by analogy in space group Pa-3."]}, "run_times": {"this_property": ["r²SCAN single point with independent-particle optics (12 atoms, 270 k-points, 135 bands, k·p interpolation between the k-points): 2.0 min on 16 vCPUs (Intel Xeon)."]}}